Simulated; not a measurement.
{"layers_of": "CH3C", "formula": "C2H3", "series": "Only the coverage changes.", "face": "NiAl(100)", "about": "Part of a network of reactions for the thermal atomic layer deposition of NiAl on itself. The slab was cut from the crystal at rev-vdW-DF2's lattice (a = 2.881 Å), and is 8.6 Å thick, with its lowest 57% of atoms held and Al outermost. In rev-vdW-DF2 its surface energy is 26% above that of the lowest face that was tried, (110), at chemical potentials midway between those of the film's equilibria with its two neighbouring solids. In rev-vdW-DF2's tests of this slab with Cl, CO and an adatom, a finer k-mesh than the energies' moved an energy of adsorption by up to 0.02 eV (1.4%), a wider cell (where the site was the same) by 0.007 eV (0.4%), and more held layers by 0.03 eV (1.9%), where the percentages are of those energies' mean size.", "method": "Plane-wave PAW DFT in our DFT code. rev-vdW-DF2 made the structures and vibrations, from starts that learned potentials proposed, and r²SCAN+rVV10, optB88-vdW and RPBE are single points on those structures. optB88-vdW is close kin to rev-vdW-DF2, so their agreement shows little. RPBE has no dispersion, so it binds large fragments too weakly, to the slab and to each other. A star marks what is adsorbed. Energies are electronic, with no zero-point energy unless they say so. PET-MAD ran with D3 dispersion. The slab is Al48Ni36, with its lowest 48 atoms held, in a cell of 1.00 nm² by 25 Å, with a dipole correction. Its k-mesh is 2×2 shifted for structures and 3×3 shifted for energies, which are extrapolated from a Gaussian smearing of 0.2 eV. Each energy had a search for lower electronic states. rev-vdW-DF2's also tested for a magnet, and the other methods have spin only where it found one. Each layer is the lowest that was found with every copy whole and touching the slab, and with no atom of the slab over about 1.8 Å from its site. It has to repeat with the cell, so an order that doesn't fit is missed. Copies may not come within bonding distance, of about 1.25 single bonds, except by metal, Si or B atoms, or as bare P. Nothing here tests a layer against breaking up, or against a compound of the film.", "known_errors": ["Against 9 binding energies of H, O and small molecules on Ru, Rh and Ir, derived from measurements, the mean absolute error was 0.33 eV (29% of the mean size) in rev-vdW-DF2, 0.49 (43%) in r²SCAN+rVV10, 0.33 (29%) in optB88-vdW and 0.29 (25%) in RPBE. In rev-vdW-DF2, all of them were too strong. RPBE's error is mostly that of NH₃ and two alkanes, which it binds too weakly or not at all. In rev-vdW-DF2, 7 differences between them of over 0.2 eV (0.61 on average) were 25% off, and 100% had the right sign. So rev-vdW-DF2 missed our pass mark (0.2 eV and 25%, with differences under 50% off and 85% right in sign). Trends between faces are barely tested. No measured case had a halogen, a precursor or a large ligand, or was on Mo or a compound.", "Against the 7 densest layers seen in vacuum on Ru and Rh, the mean absolute error was 0.10 of a layer (17% of the mean size) in rev-vdW-DF2, 0.14 (23%) in r²SCAN+rVV10, 0.10 (17%) in optB88-vdW and 0.08 (14%) in RPBE. Ours end where one more molecule binds by under 30 kT, partly at assumed temperatures, and Cl's and Br's were 56% and 31% too dense in rev-vdW-DF2, though slow sticking may limit the measured ones. Against 2 measured falls of binding with coverage on Ru, the mean absolute error was 0.18 eV (41% of the mean size) in rev-vdW-DF2, 0.15 (34%) in r²SCAN+rVV10, 0.18 (40%) in optB88-vdW and 0.07 (16%) in RPBE. So rev-vdW-DF2 met our pass mark (20% in the layers, and 0.2 eV and 50% in the falls). No measured case was of a large ligand, or on Mo or a compound.", "For 42 random fragments and faces, a search twice as long from another seed differed by 0.010 eV a copy on average over 216 counts (4% of their mean change with coverage), and 0.24 at worst, where no atom of the slab had moved by over 0.8 Å. Where one had, it was 0.037 eV a copy on average over 69 counts (11% of their mean change with coverage), and 0.23 at worst.", "In 54 random cases with no spin in the narrower cells, VASP's r²SCAN+rVV10 gave the changes in a copy's mean energy with coverage within 0.011 eV of this program's on average (2.4% of their mean size), and 0.05 eV at worst."], "search": "At each count the learned potential PET-MAD began 64 to 96 relaxations, of ordered and random arrangements and of changes to the lowest. Another learned potential also ranked the lowest, with short anneals. DFT relaxed up to 4 of each count, and a lower one may exist.", "reaction": "2 CH4(g) → CH3C* + 2.5 H2(g)", "how_to_read": "A further copy's energy is the mean for those added since the row before. Structures have z from the clean slab's highest atom, and leave out H. Distances between copies leave out H. Only the last listed copy vibrates, with everything else still, and it needn't be a typical one.", "clean_face_in_rev-vdW-DF2": {"sides_Å": [[10.39, 0.0], [-3.99, 9.59]], "repeats_of_its_smallest_cell": 12, "work_function_eV": 4.22, "highest_atoms_Å": "Ni 2.40 8.79 -1.36; Ni 4.79 7.19 -1.37; Ni 7.19 5.59 -1.36; Ni -1.60 7.99 -1.37; Ni 0.80 6.39 -1.37; Ni 3.20 4.79 -1.37; Ni 5.59 3.20 -1.37; Ni 7.99 1.60 -1.36; Ni -0.80 4.00 -1.36; Ni 1.60 2.40 -1.36; Ni 3.99 0.80 -1.37; Ni 0.00 0.00 -1.37; Al 2.80 6.79 0.00; Al 5.19 5.19 0.00; Al 7.59 3.59 0.00; Al -1.20 5.99 0.00; Al 1.20 4.40 0.00; Al 3.60 2.80 0.00; Al 5.99 1.20 0.00; Al 4.39 9.19 0.00; Al -0.40 2.00 0.00; Al 2.00 0.40 0.00; Al 0.40 8.39 0.00; Al 6.79 7.59 0.00"}, "layers": [{"copies": 1, "per_nm²": 1.0, "each_further_copy_eV": {"rev-vdW-DF2": 1.39, "r²SCAN+rVV10": 1.6, "optB88-vdW": 1.3, "RPBE": 1.87, "range": "0.57 eV, 37% of their mean size (0.30 eV without RPBE)", "signs": "agree"}, "in_rev-vdW-DF2": {"copies_by_their_bonds": {"C to 4 Al": 1}, "bonds_to_the_slab_Å": {"C–Al": "2.16 to 2.18"}, "mean_bader_charge_e": -2.09, "work_function_eV": 4.07, "largest_move_of_a_slab_atom_Å": 0.4, "the_last_copy's_wavenumbers_cm-1": "36 138 149 308 359 362 956 997 998 1350 1428 1431 2900 2954 2961", "structure_Å": "C 10.40 -0.01 1.12; C 10.41 -0.02 2.66"}}, {"copies": 2, "per_nm²": 2.0, "each_further_copy_eV": {"rev-vdW-DF2": 1.45, "r²SCAN+rVV10": 1.66, "optB88-vdW": 1.36, "RPBE": 1.92, "range": "0.56 eV, 35% of their mean size (0.30 eV without RPBE)", "signs": "agree"}, "mean_of_all_copies_eV": {"rev-vdW-DF2": 1.42, "r²SCAN+rVV10": 1.63, "optB88-vdW": 1.33, "RPBE": 1.9}, "in_rev-vdW-DF2": {"copies_by_their_bonds": {"C to 4 Al": 2}, "bonds_to_the_slab_Å": {"C–Al": "2.16 to 2.18"}, "to_the_nearest_other_copy_Å": "5.72", "mean_bader_charge_e": -2.12, "work_function_eV": 3.93, "largest_move_of_a_slab_atom_Å": 0.39, "the_last_copy's_wavenumbers_cm-1": "39 138 144 308 362 366 957 997 998 1350 1428 1431 2899 2950 2955", "structure_Å": "C 2.40 8.80 1.13; C 2.40 8.81 2.67; C -0.79 3.98 1.13; C -0.79 3.97 2.67"}}, {"copies": 3, "per_nm²": 3.0, "each_further_copy_eV": {"rev-vdW-DF2": 1.86, "r²SCAN+rVV10": 2.08, "optB88-vdW": 1.78, "RPBE": 2.38, "range": "0.60 eV, 30% of their mean size (0.30 eV without RPBE)", "signs": "agree"}, "mean_of_all_copies_eV": {"rev-vdW-DF2": 1.57, "r²SCAN+rVV10": 1.78, "optB88-vdW": 1.48, "RPBE": 2.06}, "in_rev-vdW-DF2": {"copies_by_their_bonds": {"C to 4 Al": 3}, "bonds_to_the_slab_Å": {"C–Al": "2.16 to 2.18"}, "to_the_nearest_other_copy_Å": "5.76", "mean_bader_charge_e": -2.12, "work_function_eV": 3.81, "largest_move_of_a_slab_atom_Å": 0.37, "the_last_copy's_wavenumbers_cm-1": "47 137 141 303 354 356 955 994 997 1347 1428 1430 2892 2945 2946", "structure_Å": "C 5.61 3.19 1.16; C 5.61 3.18 2.70; C 10.40 -0.01 1.16; C 10.41 -0.01 2.70; C 0.81 6.38 1.16; C 0.82 6.38 2.70"}}, {"copies": 4, "per_nm²": 4.0, "each_further_copy_eV": {"rev-vdW-DF2": 2.37, "r²SCAN+rVV10": 2.71, "optB88-vdW": 2.24, "RPBE": 2.98, "range": "0.74 eV, 29% of their mean size (0.47 eV without RPBE)", "signs": "agree"}, "mean_of_all_copies_eV": {"rev-vdW-DF2": 1.77, "r²SCAN+rVV10": 2.01, "optB88-vdW": 1.67, "RPBE": 2.29}, "in_rev-vdW-DF2": {"copies_by_their_bonds": {"C to 4 Al": 4}, "bonds_to_the_slab_Å": {"C–Al": "2.19 to 2.20"}, "to_the_nearest_other_copy_Å": "3.90", "mean_bader_charge_e": -2.08, "work_function_eV": 3.81, "largest_move_of_a_slab_atom_Å": 0.32, "the_last_copy's_wavenumbers_cm-1": "72 137 150 288 339 339 928 990 993 1347 1428 1430 2897 2947 2950", "structure_Å": "C 4.89 7.13 1.15; C 4.90 7.12 2.71; C 1.69 2.33 1.15; C 1.70 2.33 2.71; C 5.50 3.26 1.15; C 5.48 3.26 2.71; C -1.69 8.05 1.15; C -1.70 8.06 2.71"}}, {"copies": 5, "per_nm²": 5.0, "each_further_copy_eV": {"rev-vdW-DF2": 2.22, "r²SCAN+rVV10": 2.59, "optB88-vdW": 2.05, "RPBE": 3.08, "range": "1.03 eV, 41% of their mean size (0.54 eV without RPBE)", "signs": "agree"}, "mean_of_all_copies_eV": {"rev-vdW-DF2": 1.86, "r²SCAN+rVV10": 2.13, "optB88-vdW": 1.75, "RPBE": 2.45}, "in_rev-vdW-DF2": {"copies_by_their_bonds": {"C to 4 Al": 3, "C to 3 Al": 2}, "bonds_to_the_slab_Å": {"C–Al": "2.02 to 2.35"}, "to_the_nearest_other_copy_Å": "3.38 to 3.70", "mean_bader_charge_e": -2.04, "work_function_eV": 3.98, "largest_move_of_a_slab_atom_Å": 0.54, "the_last_copy_is_bonded": "C to 3 Al", "the_last_copy's_wavenumbers_cm-1": "139 173 242 295 376 425 964 986 993 1344 1424 1433 2883 2924 2950", "structure_Å": "C 1.78 2.52 1.11; C 1.81 2.44 2.66; C 5.45 3.29 1.16; C 5.42 3.31 2.71; C 4.75 6.97 1.12; C 4.84 6.98 2.66; C 2.26 9.26 1.21; C 2.17 9.15 2.74; C -1.29 3.94 1.21; C -1.22 4.06 2.74"}}, {"copies": 6, "per_nm²": 6.0, "each_further_copy_eV": {"rev-vdW-DF2": 2.34, "r²SCAN+rVV10": 2.53, "optB88-vdW": 2.27, "RPBE": 3.32, "range": "1.05 eV, 40% of their mean size (0.26 eV without RPBE)", "signs": "agree"}, "mean_of_all_copies_eV": {"rev-vdW-DF2": 1.94, "r²SCAN+rVV10": 2.19, "optB88-vdW": 1.83, "RPBE": 2.59}, "in_rev-vdW-DF2": {"copies_by_their_bonds": {"C to 4 Al": 3, "C to 3 Al": 2, "C to 4 Al and 1 Ni": 1}, "bonds_to_the_slab_Å": {"C–Al": "1.99 to 2.53", "C–Ni": "2.18"}, "to_the_nearest_other_copy_Å": "3.32 to 3.66", "mean_bader_charge_e": -2.02, "work_function_eV": 3.92, "largest_move_of_a_slab_atom_Å": 0.5, "the_last_copy_is_bonded": "C to 3 Al", "the_last_copy's_wavenumbers_cm-1": "170 200 292 310 394 466 962 987 995 1343 1425 1440 2876 2918 2972", "structure_Å": "C -0.40 3.73 0.87; C -1.01 4.14 2.22; C 3.25 4.58 1.13; C 3.33 4.60 2.67; C -3.78 9.62 1.13; C -3.76 9.54 2.67; C 7.47 1.47 1.17; C 7.51 1.43 2.71; C 3.85 0.89 1.13; C 3.80 0.93 2.69; C 0.72 6.92 1.17; C 0.77 6.90 2.71"}}, {"copies": 7, "per_nm²": 7.0, "each_further_copy_eV": {"rev-vdW-DF2": 2.38, "r²SCAN+rVV10": 2.53, "optB88-vdW": 2.29, "RPBE": 3.46, "range": "1.17 eV, 44% of their mean size (0.24 eV without RPBE)", "signs": "agree"}, "mean_of_all_copies_eV": {"rev-vdW-DF2": 2.0, "r²SCAN+rVV10": 2.24, "optB88-vdW": 1.9, "RPBE": 2.72}, "in_rev-vdW-DF2": {"copies_by_their_bonds": {"C to 4 Al": 3, "C to 2 Al and 1 Ni": 1, "C to 3 Al and 1 Ni": 1, "C to 4 Al and 1 Ni": 1, "C to 3 Al": 1}, "bonds_to_the_slab_Å": {"C–Al": "1.97 to 2.55", "C–Ni": "2.15 to 2.20"}, "to_the_nearest_other_copy_Å": "3.21 to 3.58", "mean_bader_charge_e": -1.96, "work_function_eV": 3.83, "largest_move_of_a_slab_atom_Å": 0.57, "the_last_copy_is_bonded": "C to 3 Al", "the_last_copy's_wavenumbers_cm-1": "161 178 257 325 418 454 980 992 995 1342 1428 1431 2885 2930 2935", "structure_Å": "C 0.31 6.79 0.88; C 0.98 6.71 2.25; C 7.70 1.34 1.15; C 7.63 1.20 2.70; C 4.05 0.92 1.13; C 4.02 0.94 2.68; C 7.15 5.13 0.89; C 6.99 5.79 2.29; C -0.28 3.60 0.89; C -0.68 3.88 2.37; C 3.42 4.65 1.11; C 3.58 4.58 2.66; C -3.43 9.65 1.31; C -3.40 9.51 2.84"}}, {"copies": 8, "per_nm²": 8.0, "each_further_copy_eV": {"rev-vdW-DF2": 2.45, "r²SCAN+rVV10": 2.75, "optB88-vdW": 2.25, "RPBE": 3.59, "range": "1.34 eV, 49% of their mean size (0.50 eV without RPBE)", "signs": "agree"}, "mean_of_all_copies_eV": {"rev-vdW-DF2": 2.06, "r²SCAN+rVV10": 2.3, "optB88-vdW": 1.94, "RPBE": 2.82}, "in_rev-vdW-DF2": {"copies_by_their_bonds": {"C to 4 Al": 3, "C to 3 Al and 1 Ni": 2, "C to 3 Al": 2, "C to 2 Al and 2 Ni": 1}, "bonds_to_the_slab_Å": {"C–Al": "1.98 to 2.28", "C–Ni": "2.01 to 2.21"}, "to_the_nearest_other_copy_Å": "3.12 to 3.47", "mean_bader_charge_e": -1.98, "work_function_eV": 3.89, "largest_move_of_a_slab_atom_Å": 0.8, "the_last_copy_is_bonded": "C to 3 Al", "the_last_copy's_wavenumbers_cm-1": "172 208 277 330 462 473 983 989 996 1342 1428 1443 2885 2925 2964", "structure_Å": "C 9.35 3.59 1.15; C 9.21 3.48 2.69; C 0.19 6.44 0.84; C 0.75 6.56 2.29; C 5.90 2.63 0.83; C 5.56 3.18 2.25; C -0.26 9.99 1.16; C -0.32 9.88 2.71; C 3.09 8.77 1.37; C 3.28 8.73 2.90; C 2.50 3.65 0.58; C 2.22 3.66 2.11; C 6.50 9.73 1.07; C 6.55 9.84 2.63; C 6.92 6.20 1.34; C 6.84 6.28 2.87"}}, {"copies": 9, "per_nm²": 9.0, "mean_of_all_copies_eV": {"rev-vdW-DF2": 2.18, "r²SCAN+rVV10": 2.44, "optB88-vdW": 2.05, "RPBE": 3.0}, "in_rev-vdW-DF2": {"copies_by_their_bonds": {"C to 3 Al": 4, "C to 4 Al": 2, "C to 3 Al and 1 Ni": 2, "C to 4 Al and 1 Ni": 1}, "bonds_to_the_slab_Å": {"C–Al": "1.95 to 2.34", "C–Ni": "2.07 to 2.17"}, "to_the_nearest_other_copy_Å": "3.14 to 3.29", "mean_bader_charge_e": -2.01, "work_function_eV": 3.96, "largest_move_of_a_slab_atom_Å": 1.58, "the_last_copy_is_bonded": "C to 3 Al and 1 Ni", "the_last_copy's_wavenumbers_cm-1": "219 225 294 341 415 474 960 978 1004 1355 1421 1431 2874 2928 2959", "structure_Å": "C 8.59 2.80 1.52; C 8.60 2.61 3.06; C -0.07 5.67 1.50; C 0.07 5.70 3.04; C 5.20 2.32 0.96; C 5.39 2.88 2.41; C 3.33 5.18 1.10; C 3.40 5.37 2.64; C -0.66 9.11 1.46; C -0.66 9.21 3.00; C 2.76 8.73 0.82; C 2.47 8.83 2.34; C 1.59 2.60 0.75; C 1.69 2.33 2.30; C 6.31 9.46 0.91; C 6.08 9.06 2.41; C 6.86 5.91 0.86; C 7.24 5.97 2.35"}}, {"copies": 12, "per_nm²": 12.1, "mean_of_all_copies_eV": {"rev-vdW-DF2": 3.19, "r²SCAN+rVV10": 3.38, "optB88-vdW": 3.18, "RPBE": 4.25}, "in_rev-vdW-DF2": {"copies_by_their_bonds": {"C to 4 Al and 1 Ni": 12}, "bonds_to_the_slab_Å": {"C–Al": "1.96 to 2.30", "C–Ni": "2.17"}, "to_the_nearest_other_copy_Å": "2.77", "mean_bader_charge_e": -1.82, "work_function_eV": 3.43, "largest_move_of_a_slab_atom_Å": 0.14, "the_last_copy's_wavenumbers_cm-1": "259 363 463 505 531 600 953 1019 1026 1377 1439 1457 2975 3013 3017", "structure_Å": "C 4.20 0.66 0.66; C 3.78 0.94 2.09; C 7.78 1.73 0.66; C 8.20 1.45 2.09; C 0.59 6.53 0.66; C 1.01 6.25 2.09; C 5.39 3.33 0.66; C 5.81 3.05 2.09; C -1.80 8.13 0.66; C -1.38 7.84 2.09; C -4.20 9.72 0.66; C -3.78 9.44 2.09; C 2.99 4.93 0.66; C 3.41 4.65 2.09; C -0.59 3.86 0.66; C -1.02 4.14 2.09; C 7.40 5.46 0.66; C 6.97 5.73 2.09; C 1.80 2.26 0.66; C 1.38 2.54 2.09; C 5.00 7.05 0.66; C 4.58 7.33 2.09; C 2.60 8.65 0.66; C 2.18 8.93 2.09"}}], "denser_layers": "The search stopped once further copies bound over 3.5 eV more weakly than a lone one on PET-MAD. Beyond 9 in the cell further copies bind over 3.5 eV more weakly than a lone one in rev-vdW-DF2, so those rows are forced packings. A real layer may saturate well before that, or take up more by rebuilding the face further.", "whether_the_methods_agree_on_further_copies": {"margin_eV": 0.05, "on_each_member's_sign": {"agree": 8, "disagree": 0}, "on_each_pair's_order": {"agree": 18, "disagree": 5, "too_close_to_tell": 5}}, "doubts": ["Some of these results are doubtful; see the notes after them."], "notes_on_the_results": {"doubts": ["With 9 in the cell, atoms of the slab move by up to 1.6 Å, which the listed structures don't show. So those energies include a lifting of atoms or a rebuilding of the face, which wasn't searched for itself. They can lie several eV a cell above the lowest, so no further copy's energy is listed between such a row and the next."]}, "run_times": ["a search for a fragment's layers with the learned potential PET-MAD (144 atoms): 2,887 s on 16 vCPUs (Intel Xeon).", "anneals by molecular dynamics, and relaxations with a learned potential, and not DFT, 10 runs (89 to 144 atoms): 92 to 120 s each on one shared H100.", "relaxations with a learned potential, and not DFT, 10 runs (89 to 144 atoms): 1 to 3 s each on one shared H100.", "rev-vdW-DF2 relaxation of a slab in our DFT code, 37 runs (84 to 144 atoms): 39 to 327 s each on 16 vCPUs (AMD EPYC, Intel Xeon).", "rev-vdW-DF2 single point on a slab in our DFT code, with a search for lower electronic states, 12 runs (84 to 144 atoms): 25 to 918 s each on 16 vCPUs (AMD EPYC, Intel Xeon).", "r²SCAN+rVV10 single point on a slab in our DFT code, with a search for lower electronic states, 11 runs (84 to 144 atoms): 119 to 357 s each on 16 vCPUs (AMD EPYC, Intel Xeon).", "optB88-vdW single point on a slab in our DFT code, with a search for lower electronic states, 11 runs (84 to 144 atoms): 37 to 246 s each on 16 vCPUs (AMD EPYC, Intel Xeon).", "RPBE single point on a slab in our DFT code, with a search for lower electronic states, 11 runs (84 to 144 atoms): 32 to 120 s each on 16 vCPUs (AMD EPYC, Intel Xeon).", "rev-vdW-DF2 force constants of an adsorbate by finite differences in our DFT code, 10 runs (89 to 144 atoms): 405 to 1,397 s each on 16 vCPUs (AMD EPYC, Intel Xeon)."]}